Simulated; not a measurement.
{"series": "Ions by the loss of Me from SnMe3X, in the gas", "what_changes": "the ligand X", "about": "These values are gathered from the members' own records, and the series may have further members that aren't given here. A pair of members is compared in the methods that have both. The methods disagree on it if two put it in opposite orders, each by more than any stated margin, and it's otherwise too close to tell if one is within that margin. Signs are counted likewise. A percentage is null where the mean size is within the margin. Agreement between methods doesn't show that they're right.", "quantities": [{"quantity": "the threshold at 0 K of dissociative attachment, with the electron on what is lost, in eV", "methods_and_checks": ["A threshold is the least energy that an electron has to bring for the parts at rest, with no barrier or resonance calculated, and a negative one means that the step gives out energy. Single points in PySCF, in a triple-zeta basis with diffuse functions (quadruple zeta for CCSD(T)), on ωB97X-D3(BJ) structures, with a shared spin–orbit shift and, unless the value is vertical, zero-point energy. A member may never have been made. Each ion has the lowest form that any start reached. Other isomers weren't searched for, and may lie lower. Thresholds of attachment aren't checked against measurements."], "members": [{"member": "e⁻ + SnCpMe3 → SnCpMe2 + CH3⁻ (X = Cp)", "ωB97M-V": 2.87, "PBE0-D3(BJ)": 2.88, "r²SCAN-D4": 2.71, "B2GP-PLYP-D3(BJ)": 2.91}, {"member": "e⁻ + Sn(allyl)Me3 → Sn(allyl)Me2 + CH3⁻ (X = allyl, allyl)", "ωB97M-V": 2.9, "PBE0-D3(BJ)": 2.91, "r²SCAN-D4": 2.75, "B2GP-PLYP-D3(BJ)": 2.92, "CCSD(T)": 2.91}, {"member": "e⁻ + SnHMe3 → SnHMe2 + CH3⁻ (X = H)", "ωB97M-V": 2.91, "PBE0-D3(BJ)": 2.95, "r²SCAN-D4": 2.81, "B2GP-PLYP-D3(BJ)": 2.95, "CCSD(T)": 2.93}, {"member": "e⁻ + SnMe4 → SnMe3 + CH3⁻ (X = Me)", "ωB97M-V": 2.95, "PBE0-D3(BJ)": 2.97, "r²SCAN-D4": 2.83, "B2GP-PLYP-D3(BJ)": 2.98, "CCSD(T)": 2.96}, {"member": "e⁻ + SnMe3Et → SnMe2Et + CH3⁻ (X = Et)", "ωB97M-V": 2.93, "PBE0-D3(BJ)": 2.96, "r²SCAN-D4": 2.81, "B2GP-PLYP-D3(BJ)": 2.96, "CCSD(T)": 2.95}, {"member": "e⁻ + SnMe3(iPr) → SnMe2(iPr) + CH3⁻ (X = iPr, isopropyl)", "ωB97M-V": 2.93, "PBE0-D3(BJ)": 2.95, "r²SCAN-D4": 2.8, "B2GP-PLYP-D3(BJ)": 2.96, "CCSD(T)": 2.94}, {"member": "e⁻ + SnMe3(tBu) → SnMe2(tBu) + CH3⁻ (X = tBu, tert-butyl)", "ωB97M-V": 2.93, "PBE0-D3(BJ)": 2.95, "r²SCAN-D4": 2.79, "B2GP-PLYP-D3(BJ)": 2.96}, {"member": "e⁻ + SnMe3(CH2tBu) → SnMe2(CH2tBu) + CH3⁻ (X = CH2tBu, neopentyl)", "ωB97M-V": 2.92, "PBE0-D3(BJ)": 2.93, "r²SCAN-D4": 2.79, "B2GP-PLYP-D3(BJ)": 2.94}, {"member": "e⁻ + SnMe3(CH2SiMe3) → SnMe2(CH2SiMe3) + CH3⁻ (X = CH2SiMe3, trimethylsilylmethyl)", "ωB97M-V": 2.93, "PBE0-D3(BJ)": 2.95, "r²SCAN-D4": 2.81, "B2GP-PLYP-D3(BJ)": 2.96}, {"member": "e⁻ + SnMe3(CH2Ph) → SnMe2(CH2Ph) + CH3⁻ (X = CH2Ph, benzyl)", "ωB97M-V": 2.9, "PBE0-D3(BJ)": 2.91, "r²SCAN-D4": 2.75, "B2GP-PLYP-D3(BJ)": 2.92}, {"member": "e⁻ + SnMe3(CF3) → SnMe2(CF3) + CH3⁻ (X = CF3, trifluoromethyl)", "ωB97M-V": 2.96, "PBE0-D3(BJ)": 2.98, "r²SCAN-D4": 2.83, "B2GP-PLYP-D3(BJ)": 3.0}, {"member": "e⁻ + SnMe3(vinyl) → SnMe2(vinyl) + CH3⁻ (X = vinyl, vinyl)", "ωB97M-V": 2.92, "PBE0-D3(BJ)": 2.93, "r²SCAN-D4": 2.78, "B2GP-PLYP-D3(BJ)": 2.95, "CCSD(T)": 2.93}, {"member": "e⁻ + SnMe3Ph → SnMe2Ph + CH3⁻ (X = Ph)", "ωB97M-V": 2.92, "PBE0-D3(BJ)": 2.93, "r²SCAN-D4": 2.78, "B2GP-PLYP-D3(BJ)": 2.95}, {"member": "e⁻ + SnMe3(SiH3) → SnMe2(SiH3) + CH3⁻ (X = SiH3, silyl)", "ωB97M-V": 2.85, "PBE0-D3(BJ)": 2.88, "r²SCAN-D4": 2.75, "B2GP-PLYP-D3(BJ)": 2.88, "CCSD(T)": 2.87}, {"member": "e⁻ + SnMe3(SiMe3) → SnMe2(SiMe3) + CH3⁻ (X = SiMe3, trimethylsilyl)", "ωB97M-V": 2.84, "PBE0-D3(BJ)": 2.86, "r²SCAN-D4": 2.72, "B2GP-PLYP-D3(BJ)": 2.86}, {"member": "e⁻ + SnMe3(SiCl3) → SnMe2(SiCl3) + CH3⁻ (X = SiCl3, trichlorosilyl)", "ωB97M-V": 2.88, "PBE0-D3(BJ)": 2.9, "r²SCAN-D4": 2.76, "B2GP-PLYP-D3(BJ)": 2.91}, {"member": "e⁻ + SnMe3(GeH3) → SnMe2(GeH3) + CH3⁻ (X = GeH3, germyl)", "ωB97M-V": 2.86, "PBE0-D3(BJ)": 2.89, "r²SCAN-D4": 2.75, "B2GP-PLYP-D3(BJ)": 2.9, "CCSD(T)": 2.88}, {"member": "e⁻ + SnMe3F → SnMe2F + CH3⁻ (X = F)", "ωB97M-V": 2.92, "PBE0-D3(BJ)": 2.95, "r²SCAN-D4": 2.8, "B2GP-PLYP-D3(BJ)": 2.95, "CCSD(T)": 2.96}, {"member": "e⁻ + SnMe3Br → SnMe2Br + CH3⁻ (X = Br)", "ωB97M-V": 2.88, "PBE0-D3(BJ)": 2.9, "r²SCAN-D4": 2.75, "B2GP-PLYP-D3(BJ)": 2.9, "CCSD(T)": 2.91}, {"member": "e⁻ + SnMe3I → SnMe2I + CH3⁻ (X = I)", "ωB97M-V": 2.85, "PBE0-D3(BJ)": 2.87, "r²SCAN-D4": 2.72, "B2GP-PLYP-D3(BJ)": 2.87, "CCSD(T)": 2.87}, {"member": "e⁻ + SnMe3(NCO) → SnMe2(NCO) + CH3⁻ (X = NCO, isocyanato)", "ωB97M-V": 2.91, "PBE0-D3(BJ)": 2.93, "r²SCAN-D4": 2.78, "B2GP-PLYP-D3(BJ)": 2.94, "CCSD(T)": 2.95}, {"member": "e⁻ + SnMe3(NH2) → SnMe2(NH2) + CH3⁻ (X = NH2, amido)", "ωB97M-V": 2.82, "PBE0-D3(BJ)": 2.83, "r²SCAN-D4": 2.67, "B2GP-PLYP-D3(BJ)": 2.84, "CCSD(T)": 2.85}, {"member": "e⁻ + SnMe3(NHMe) → SnMe2(NHMe) + CH3⁻ (X = NHMe, methylamido)", "ωB97M-V": 2.8, "PBE0-D3(BJ)": 2.8, "r²SCAN-D4": 2.62, "B2GP-PLYP-D3(BJ)": 2.82, "CCSD(T)": 2.82}, {"member": "e⁻ + SnMe3(NHtBu) → SnMe2(NHtBu) + CH3⁻ (X = NHtBu, tert-butylamido)", "ωB97M-V": 2.83, "PBE0-D3(BJ)": 2.81, "r²SCAN-D4": 2.64, "B2GP-PLYP-D3(BJ)": 2.83}, {"member": "e⁻ + SnMe3(NMe2) → SnMe2(NMe2) + CH3⁻ (X = NMe2, dimethylamido)", "ωB97M-V": 2.78, "PBE0-D3(BJ)": 2.77, "r²SCAN-D4": 2.58, "B2GP-PLYP-D3(BJ)": 2.79, "CCSD(T)": 2.79}, {"member": "e⁻ + SnMe3(NEt2) → SnMe2(NEt2) + CH3⁻ (X = NEt2, diethylamido)", "ωB97M-V": 2.82, "PBE0-D3(BJ)": 2.79, "r²SCAN-D4": 2.61, "B2GP-PLYP-D3(BJ)": 2.81}, {"member": "e⁻ + SnMe3(NiPr2) → SnMe2(NiPr2) + CH3⁻ (X = NiPr2, diisopropylamido)", "ωB97M-V": 2.8, "PBE0-D3(BJ)": 2.78, "r²SCAN-D4": 2.59, "B2GP-PLYP-D3(BJ)": 2.8}, {"member": "e⁻ + SnMe3(NC4H8) → SnMe2(NC4H8) + CH3⁻ (X = NC4H8, pyrrolidino)", "ωB97M-V": 2.8, "PBE0-D3(BJ)": 2.79, "r²SCAN-D4": 2.61, "B2GP-PLYP-D3(BJ)": 2.81}, {"member": "e⁻ + SnMe3(NSi2H6) → SnMe2(NSi2H6) + CH3⁻ (X = NSi2H6, disilylamido)", "ωB97M-V": 2.92, "PBE0-D3(BJ)": 2.95, "r²SCAN-D4": 2.78, "B2GP-PLYP-D3(BJ)": 2.96, "CCSD(T)": 2.93}, {"member": "e⁻ + SnMe3(OH) → SnMe2(OH) + CH3⁻ (X = OH, hydroxo)", "ωB97M-V": 2.88, "PBE0-D3(BJ)": 2.9, "r²SCAN-D4": 2.75, "B2GP-PLYP-D3(BJ)": 2.91, "CCSD(T)": 2.91}, {"member": "e⁻ + SnMe3(OMe) → SnMe2(OMe) + CH3⁻ (X = OMe, methoxo)", "ωB97M-V": 2.89, "PBE0-D3(BJ)": 2.9, "r²SCAN-D4": 2.74, "B2GP-PLYP-D3(BJ)": 2.92, "CCSD(T)": 2.92}, {"member": "e⁻ + SnMe3(OiPr) → SnMe2(OiPr) + CH3⁻ (X = OiPr, isopropoxo)", "ωB97M-V": 2.89, "PBE0-D3(BJ)": 2.89, "r²SCAN-D4": 2.73, "B2GP-PLYP-D3(BJ)": 2.91}, {"member": "e⁻ + SnMe3(OCH2CF3) → SnMe2(OCH2CF3) + CH3⁻ (X = OCH2CF3, 2,2,2-trifluoroethoxo)", "ωB97M-V": 2.92, "PBE0-D3(BJ)": 2.93, "r²SCAN-D4": 2.78, "B2GP-PLYP-D3(BJ)": 2.95}, {"member": "e⁻ + SnMe3(OPh) → SnMe2(OPh) + CH3⁻ (X = OPh, phenoxo)", "ωB97M-V": 2.9, "PBE0-D3(BJ)": 2.91, "r²SCAN-D4": 2.76, "B2GP-PLYP-D3(BJ)": 2.92}, {"member": "e⁻ + SnMe3(OSiH3) → SnMe2(OSiH3) + CH3⁻ (X = OSiH3, siloxo)", "ωB97M-V": 2.91, "PBE0-D3(BJ)": 2.94, "r²SCAN-D4": 2.78, "B2GP-PLYP-D3(BJ)": 2.94, "CCSD(T)": 2.94}, {"member": "e⁻ + SnMe3(OSiMe3) → SnMe2(OSiMe3) + CH3⁻ (X = OSiMe3, trimethylsiloxo)", "ωB97M-V": 2.92, "PBE0-D3(BJ)": 2.94, "r²SCAN-D4": 2.78, "B2GP-PLYP-D3(BJ)": 2.95}, {"member": "e⁻ + SnMe3(SMe) → SnMe2(SMe) + CH3⁻ (X = SMe, methanethiolato)", "ωB97M-V": 2.85, "PBE0-D3(BJ)": 2.85, "r²SCAN-D4": 2.7, "B2GP-PLYP-D3(BJ)": 2.87, "CCSD(T)": 2.86}, {"member": "e⁻ + SnMe3(O2CH) → SnMe2(O2CH) + CH3⁻ (X = O2CH, formato)", "ωB97M-V": 2.94, "PBE0-D3(BJ)": 2.96, "r²SCAN-D4": 2.81, "B2GP-PLYP-D3(BJ)": 2.98, "CCSD(T)": 2.97}, {"member": "e⁻ + SnMe3(OAc) → SnMe2(OAc) + CH3⁻ (X = OAc, acetato)", "ωB97M-V": 2.93, "PBE0-D3(BJ)": 2.95, "r²SCAN-D4": 2.79, "B2GP-PLYP-D3(BJ)": 2.97}, {"member": "e⁻ + SnMe3(acac) → SnMe2(acac) + CH3⁻ (X = acac, acetylacetonato)", "ωB97M-V": 2.79, "PBE0-D3(BJ)": 2.78, "r²SCAN-D4": 2.64, "B2GP-PLYP-D3(BJ)": 2.81}, {"member": "e⁻ + SnMe3(Me-amd) → SnMe2(Me-amd) + CH3⁻ (X = Me-amd, N,N'-dimethylacetamidinato)", "ωB97M-V": 2.86, "PBE0-D3(BJ)": 2.85, "r²SCAN-D4": 2.69, "B2GP-PLYP-D3(BJ)": 2.88}, {"member": "e⁻ + SnMe3(dmae) → SnMe2(dmae) + CH3⁻ (X = dmae, 2-dimethylaminoethoxo)", "ωB97M-V": 2.77, "PBE0-D3(BJ)": 2.75, "r²SCAN-D4": 2.58, "B2GP-PLYP-D3(BJ)": 2.77}, {"member": "e⁻ + SnMe3(dmp) → SnMe2(dmp) + CH3⁻ (X = dmp, 3-dimethylaminopropyl)", "ωB97M-V": 2.89, "PBE0-D3(BJ)": 2.87, "r²SCAN-D4": 2.73, "B2GP-PLYP-D3(BJ)": 2.9}], "agreement": {"margin": 0.05, "all methods": {"on_each_member's_sign": {"agree": 43, "disagree": 0}, "on_each_pair's_order": {"agree": 365, "disagree": 0, "too_close_to_tell": 538}}, "PBE0-D3(BJ) against ωB97M-V": {"on_each_member's_sign": {"agree": 43, "disagree": 0}, "on_each_pair's_order": {"agree": 386, "disagree": 0, "too_close_to_tell": 517}, "mean_difference": 0.0105, "mean_absolute_difference_as_percent_of_the_mean_size": 0.6, "mean_absolute_difference_in_changes_between_members_as_percent_of_their_mean_size": 32.3}, "r²SCAN-D4 against ωB97M-V": {"on_each_member's_sign": {"agree": 43, "disagree": 0}, "on_each_pair's_order": {"agree": 374, "disagree": 0, "too_close_to_tell": 529}, "mean_difference": -0.145, "mean_absolute_difference_as_percent_of_the_mean_size": 5.0, "mean_absolute_difference_in_changes_between_members_as_percent_of_their_mean_size": 52.5}, "B2GP-PLYP-D3(BJ) against ωB97M-V": {"on_each_member's_sign": {"agree": 43, "disagree": 0}, "on_each_pair's_order": {"agree": 391, "disagree": 0, "too_close_to_tell": 512}, "mean_difference": 0.0242, "mean_absolute_difference_as_percent_of_the_mean_size": 0.9, "mean_absolute_difference_in_changes_between_members_as_percent_of_their_mean_size": 22.5}, "CCSD(T) against ωB97M-V": {"on_each_member's_sign": {"agree": 21, "disagree": 0}, "on_each_pair's_order": {"agree": 84, "disagree": 0, "too_close_to_tell": 126}, "mean_difference": 0.0214, "mean_absolute_difference_as_percent_of_the_mean_size": 0.7, "mean_absolute_difference_in_changes_between_members_as_percent_of_their_mean_size": 21.5}}}, {"quantity": "the threshold at 0 K of dissociative ionisation, in eV", "methods_and_checks": ["A threshold is the least energy that an electron has to bring for the parts at rest, with no barrier or resonance calculated, and a negative one means that the step gives out energy. Single points in PySCF, in a triple-zeta basis with diffuse functions (quadruple zeta for CCSD(T)), on ωB97X-D3(BJ) structures, with a shared spin–orbit shift and, unless the value is vertical, zero-point energy. A member may never have been made. Each ion has the lowest form that any start reached. Other isomers weren't searched for, and may lie lower. The check that follows covers only the members that are marked as within it. On 16 measured thresholds of dissociative ionisation (of halomethanes, three hydrides and three carbonyls), ωB97M-V is off by a mean of 0.25 eV (2.1%), which passes the limit of 3% that was set beforehand, as do its trends."], "members": [{"member": "e⁻ + SnCpMe3 → SnCpMe2⁺ + CH3 + 2 e⁻ (X = Cp)", "ωB97M-V": 8.83, "PBE0-D3(BJ)": 8.66, "r²SCAN-D4": 8.54, "B2GP-PLYP-D3(BJ)": 8.7}, {"member": "e⁻ + Sn(allyl)Me3 → Sn(allyl)Me2⁺ + CH3 + 2 e⁻ (X = allyl, allyl)", "ωB97M-V": 9.04, "PBE0-D3(BJ)": 8.92, "r²SCAN-D4": 8.79, "B2GP-PLYP-D3(BJ)": 8.95, "CCSD(T)": 9.09}, {"member": "e⁻ + SnHMe3 → SnHMe2⁺ + CH3 + 2 e⁻ (X = H)", "ωB97M-V": 9.62, "PBE0-D3(BJ)": 9.54, "r²SCAN-D4": 9.45, "B2GP-PLYP-D3(BJ)": 9.54, "CCSD(T)": 9.7}, {"member": "e⁻ + SnMe4 → SnMe3⁺ + CH3 + 2 e⁻ (X = Me)", "ωB97M-V": 9.3, "PBE0-D3(BJ)": 9.19, "r²SCAN-D4": 9.1, "B2GP-PLYP-D3(BJ)": 9.22, "CCSD(T)": 9.38}, {"member": "e⁻ + SnMe3Et → SnMe2Et⁺ + CH3 + 2 e⁻ (X = Et)", "ωB97M-V": 9.22, "PBE0-D3(BJ)": 9.1, "r²SCAN-D4": 9.01, "B2GP-PLYP-D3(BJ)": 9.13, "CCSD(T)": 9.29}, {"member": "e⁻ + SnMe3(iPr) → SnMe2(iPr)⁺ + CH3 + 2 e⁻ (X = iPr, isopropyl)", "ωB97M-V": 9.19, "PBE0-D3(BJ)": 9.06, "r²SCAN-D4": 8.96, "B2GP-PLYP-D3(BJ)": 9.09, "CCSD(T)": 9.25}, {"member": "e⁻ + SnMe3(tBu) → SnMe2(tBu)⁺ + CH3 + 2 e⁻ (X = tBu, tert-butyl)", "ωB97M-V": 9.15, "PBE0-D3(BJ)": 9.01, "r²SCAN-D4": 8.9, "B2GP-PLYP-D3(BJ)": 9.05}, {"member": "e⁻ + SnMe3(CH2tBu) → SnMe2(CH2tBu)⁺ + CH3 + 2 e⁻ (X = CH2tBu, neopentyl)", "ωB97M-V": 9.01, "PBE0-D3(BJ)": 8.88, "r²SCAN-D4": 8.77, "B2GP-PLYP-D3(BJ)": 8.92}, {"member": "e⁻ + SnMe3(CH2SiMe3) → SnMe2(CH2SiMe3)⁺ + CH3 + 2 e⁻ (X = CH2SiMe3, trimethylsilylmethyl)", "ωB97M-V": 8.94, "PBE0-D3(BJ)": 8.82, "r²SCAN-D4": 8.71, "B2GP-PLYP-D3(BJ)": 8.87}, {"member": "e⁻ + SnMe3(CH2Ph) → SnMe2(CH2Ph)⁺ + CH3 + 2 e⁻ (X = CH2Ph, benzyl)", "ωB97M-V": 8.99, "PBE0-D3(BJ)": 8.87, "r²SCAN-D4": 8.74, "B2GP-PLYP-D3(BJ)": 8.88}, {"member": "e⁻ + SnMe3(CF3) → SnMe2(CF3)⁺ + CH3 + 2 e⁻ (X = CF3, trifluoromethyl)", "ωB97M-V": 10.16, "PBE0-D3(BJ)": 10.01, "r²SCAN-D4": 9.9, "B2GP-PLYP-D3(BJ)": 10.08}, {"member": "e⁻ + SnMe3(vinyl) → SnMe2(vinyl)⁺ + CH3 + 2 e⁻ (X = vinyl, vinyl)", "ωB97M-V": 9.23, "PBE0-D3(BJ)": 9.11, "r²SCAN-D4": 9.01, "B2GP-PLYP-D3(BJ)": 9.13, "CCSD(T)": 9.3}, {"member": "e⁻ + SnMe3Ph → SnMe2Ph⁺ + CH3 + 2 e⁻ (X = Ph)", "ωB97M-V": 9.07, "PBE0-D3(BJ)": 8.93, "r²SCAN-D4": 8.82, "B2GP-PLYP-D3(BJ)": 8.95}, {"member": "e⁻ + SnMe3(SiH3) → SnMe2(SiH3)⁺ + CH3 + 2 e⁻ (X = SiH3, silyl)", "ωB97M-V": 9.31, "PBE0-D3(BJ)": 9.23, "r²SCAN-D4": 9.14, "B2GP-PLYP-D3(BJ)": 9.22, "CCSD(T)": 9.39}, {"member": "e⁻ + SnMe3(SiMe3) → SnMe2(SiMe3)⁺ + CH3 + 2 e⁻ (X = SiMe3, trimethylsilyl)", "ωB97M-V": 8.84, "PBE0-D3(BJ)": 8.73, "r²SCAN-D4": 8.63, "B2GP-PLYP-D3(BJ)": 8.76}, {"member": "e⁻ + SnMe3(SiCl3) → SnMe2(SiCl3)⁺ + CH3 + 2 e⁻ (X = SiCl3, trichlorosilyl)", "ωB97M-V": 9.71, "PBE0-D3(BJ)": 9.6, "r²SCAN-D4": 9.48, "B2GP-PLYP-D3(BJ)": 9.62}, {"member": "e⁻ + SnMe3(GeH3) → SnMe2(GeH3)⁺ + CH3 + 2 e⁻ (X = GeH3, germyl)", "ωB97M-V": 9.32, "PBE0-D3(BJ)": 9.23, "r²SCAN-D4": 9.14, "B2GP-PLYP-D3(BJ)": 9.23, "CCSD(T)": 9.39}, {"member": "e⁻ + SnMe3F → SnMe2F⁺ + CH3 + 2 e⁻ (X = F)", "ωB97M-V": 10.04, "PBE0-D3(BJ)": 9.93, "r²SCAN-D4": 9.81, "B2GP-PLYP-D3(BJ)": 9.95, "CCSD(T)": 10.09}, {"member": "e⁻ + SnMe3Br → SnMe2Br⁺ + CH3 + 2 e⁻ (X = Br)", "ωB97M-V": 9.84, "PBE0-D3(BJ)": 9.72, "r²SCAN-D4": 9.6, "B2GP-PLYP-D3(BJ)": 9.73, "CCSD(T)": 9.88}, {"member": "e⁻ + SnMe3I → SnMe2I⁺ + CH3 + 2 e⁻ (X = I)", "ωB97M-V": 9.72, "PBE0-D3(BJ)": 9.58, "r²SCAN-D4": 9.46, "B2GP-PLYP-D3(BJ)": 9.58, "CCSD(T)": 9.73}, {"member": "e⁻ + SnMe3(NCO) → SnMe2(NCO)⁺ + CH3 + 2 e⁻ (X = NCO, isocyanato)", "ωB97M-V": 9.92, "PBE0-D3(BJ)": 9.8, "r²SCAN-D4": 9.68, "B2GP-PLYP-D3(BJ)": 9.84, "CCSD(T)": 9.99}, {"member": "e⁻ + SnMe3(NH2) → SnMe2(NH2)⁺ + CH3 + 2 e⁻ (X = NH2, amido)", "ωB97M-V": 9.06, "PBE0-D3(BJ)": 8.94, "r²SCAN-D4": 8.83, "B2GP-PLYP-D3(BJ)": 8.95, "CCSD(T)": 9.11}, {"member": "e⁻ + SnMe3(NHMe) → SnMe2(NHMe)⁺ + CH3 + 2 e⁻ (X = NHMe, methylamido)", "ωB97M-V": 8.92, "PBE0-D3(BJ)": 8.78, "r²SCAN-D4": 8.65, "B2GP-PLYP-D3(BJ)": 8.78, "CCSD(T)": 8.92}, {"member": "e⁻ + SnMe3(NHtBu) → SnMe2(NHtBu)⁺ + CH3 + 2 e⁻ (X = NHtBu, tert-butylamido)", "ωB97M-V": 8.84, "PBE0-D3(BJ)": 8.68, "r²SCAN-D4": 8.55, "B2GP-PLYP-D3(BJ)": 8.68}, {"member": "e⁻ + SnMe3(NMe2) → SnMe2(NMe2)⁺ + CH3 + 2 e⁻ (X = NMe2, dimethylamido)", "ωB97M-V": 8.85, "PBE0-D3(BJ)": 8.7, "r²SCAN-D4": 8.55, "B2GP-PLYP-D3(BJ)": 8.68, "CCSD(T)": 8.81}, {"member": "e⁻ + SnMe3(NEt2) → SnMe2(NEt2)⁺ + CH3 + 2 e⁻ (X = NEt2, diethylamido)", "ωB97M-V": 8.78, "PBE0-D3(BJ)": 8.61, "r²SCAN-D4": 8.47, "B2GP-PLYP-D3(BJ)": 8.59}, {"member": "e⁻ + SnMe3(NiPr2) → SnMe2(NiPr2)⁺ + CH3 + 2 e⁻ (X = NiPr2, diisopropylamido)", "ωB97M-V": 8.67, "PBE0-D3(BJ)": 8.5, "r²SCAN-D4": 8.35, "B2GP-PLYP-D3(BJ)": 8.48}, {"member": "e⁻ + SnMe3(NC4H8) → SnMe2(NC4H8)⁺ + CH3 + 2 e⁻ (X = NC4H8, pyrrolidino)", "ωB97M-V": 8.77, "PBE0-D3(BJ)": 8.61, "r²SCAN-D4": 8.47, "B2GP-PLYP-D3(BJ)": 8.6}, {"member": "e⁻ + SnMe3(OH) → SnMe2(OH)⁺ + CH3 + 2 e⁻ (X = OH, hydroxo)", "ωB97M-V": 9.55, "PBE0-D3(BJ)": 9.43, "r²SCAN-D4": 9.31, "B2GP-PLYP-D3(BJ)": 9.45, "CCSD(T)": 9.6}, {"member": "e⁻ + SnMe3(OMe) → SnMe2(OMe)⁺ + CH3 + 2 e⁻ (X = OMe, methoxo)", "ωB97M-V": 9.46, "PBE0-D3(BJ)": 9.34, "r²SCAN-D4": 9.2, "B2GP-PLYP-D3(BJ)": 9.34, "CCSD(T)": 9.49}, {"member": "e⁻ + SnMe3(OiPr) → SnMe2(OiPr)⁺ + CH3 + 2 e⁻ (X = OiPr, isopropoxo)", "ωB97M-V": 9.35, "PBE0-D3(BJ)": 9.21, "r²SCAN-D4": 9.08, "B2GP-PLYP-D3(BJ)": 9.22}, {"member": "e⁻ + SnMe3(OCH2CF3) → SnMe2(OCH2CF3)⁺ + CH3 + 2 e⁻ (X = OCH2CF3, 2,2,2-trifluoroethoxo)", "ωB97M-V": 9.49, "PBE0-D3(BJ)": 9.42, "r²SCAN-D4": 9.24, "B2GP-PLYP-D3(BJ)": 9.43}, {"member": "e⁻ + SnMe3(OPh) → SnMe2(OPh)⁺ (rearranged) + CH3 + 2 e⁻ (X = OPh, phenoxo)", "note": "SnMe2(OPh)⁺ has 2 new Sn–C contacts at a bonding distance (2.32, 2.44 Å). So this value isn't comparable with an intact ion's.", "ωB97M-V": 9.47, "PBE0-D3(BJ)": 9.31, "r²SCAN-D4": 9.18, "B2GP-PLYP-D3(BJ)": 9.39}, {"member": "e⁻ + SnMe3(OSiH3) → SnMe2(OSiH3)⁺ + CH3 + 2 e⁻ (X = OSiH3, siloxo)", "ωB97M-V": 9.67, "PBE0-D3(BJ)": 9.55, "r²SCAN-D4": 9.45, "B2GP-PLYP-D3(BJ)": 9.56, "CCSD(T)": 9.7}, {"member": "e⁻ + SnMe3(SMe) → SnMe2(SMe)⁺ + CH3 + 2 e⁻ (X = SMe, methanethiolato)", "ωB97M-V": 9.22, "PBE0-D3(BJ)": 9.08, "r²SCAN-D4": 8.95, "B2GP-PLYP-D3(BJ)": 9.1, "CCSD(T)": 9.26}, {"member": "e⁻ + SnMe3(O2CH) → SnMe2(O2CH)⁺ + CH3 + 2 e⁻ (X = O2CH, formato)", "ωB97M-V": 9.12, "PBE0-D3(BJ)": 9.03, "r²SCAN-D4": 8.9, "B2GP-PLYP-D3(BJ)": 9.07, "CCSD(T)": 9.15}, {"member": "e⁻ + SnMe3(OAc) → SnMe2(OAc)⁺ + CH3 + 2 e⁻ (X = OAc, acetato)", "ωB97M-V": 8.83, "PBE0-D3(BJ)": 8.72, "r²SCAN-D4": 8.59, "B2GP-PLYP-D3(BJ)": 8.77}, {"member": "e⁻ + SnMe3(acac) → SnMe2(acac)⁺ + CH3 + 2 e⁻ (X = acac, acetylacetonato)", "ωB97M-V": 7.75, "PBE0-D3(BJ)": 7.61, "r²SCAN-D4": 7.52, "B2GP-PLYP-D3(BJ)": 7.63}, {"member": "e⁻ + SnMe3(Me-amd) → SnMe2(Me-amd)⁺ + CH3 + 2 e⁻ (X = Me-amd, N,N'-dimethylacetamidinato)", "ωB97M-V": 7.68, "PBE0-D3(BJ)": 7.55, "r²SCAN-D4": 7.47, "B2GP-PLYP-D3(BJ)": 7.56}, {"member": "e⁻ + SnMe3(dmae) → SnMe2(dmae)⁺ + CH3 + 2 e⁻ (X = dmae, 2-dimethylaminoethoxo)", "ωB97M-V": 7.76, "PBE0-D3(BJ)": 7.64, "r²SCAN-D4": 7.54, "B2GP-PLYP-D3(BJ)": 7.6}, {"member": "e⁻ + SnMe3(dmp) → SnMe2(dmp)⁺ + CH3 + 2 e⁻ (X = dmp, 3-dimethylaminopropyl)", "ωB97M-V": 7.37, "PBE0-D3(BJ)": 7.26, "r²SCAN-D4": 7.16, "B2GP-PLYP-D3(BJ)": 7.2}], "agreement": {"margin": 0.05, "all methods": {"on_each_member's_sign": {"agree": 41, "disagree": 0}, "on_each_pair's_order": {"agree": 759, "disagree": 0, "too_close_to_tell": 61}}, "PBE0-D3(BJ) against ωB97M-V": {"on_each_member's_sign": {"agree": 41, "disagree": 0}, "on_each_pair's_order": {"agree": 768, "disagree": 0, "too_close_to_tell": 52}, "mean_difference": -0.126, "mean_absolute_difference_as_percent_of_the_mean_size": 1.4, "mean_absolute_difference_in_changes_between_members_as_percent_of_their_mean_size": 4.2}, "r²SCAN-D4 against ωB97M-V": {"on_each_member's_sign": {"agree": 41, "disagree": 0}, "on_each_pair's_order": {"agree": 766, "disagree": 0, "too_close_to_tell": 54}, "mean_difference": -0.243, "mean_absolute_difference_as_percent_of_the_mean_size": 2.7, "mean_absolute_difference_in_changes_between_members_as_percent_of_their_mean_size": 6.2}, "B2GP-PLYP-D3(BJ) against ωB97M-V": {"on_each_member's_sign": {"agree": 41, "disagree": 0}, "on_each_pair's_order": {"agree": 765, "disagree": 0, "too_close_to_tell": 55}, "mean_difference": -0.111, "mean_absolute_difference_as_percent_of_the_mean_size": 1.2, "mean_absolute_difference_in_changes_between_members_as_percent_of_their_mean_size": 6.1}, "CCSD(T) against ωB97M-V": {"on_each_member's_sign": {"agree": 20, "disagree": 0}, "on_each_pair's_order": {"agree": 176, "disagree": 0, "too_close_to_tell": 14}, "mean_difference": 0.046, "mean_absolute_difference_as_percent_of_the_mean_size": 0.5, "mean_absolute_difference_in_changes_between_members_as_percent_of_their_mean_size": 8.6}}}, {"quantity": "the threshold at 0 K of dissociative attachment, with the electron on what remains, in eV", "methods_and_checks": ["A threshold is the least energy that an electron has to bring for the parts at rest, with no barrier or resonance calculated, and a negative one means that the step gives out energy. Single points in PySCF, in a triple-zeta basis with diffuse functions (quadruple zeta for CCSD(T)), on ωB97X-D3(BJ) structures, with a shared spin–orbit shift and, unless the value is vertical, zero-point energy. A member may never have been made. Each ion has the lowest form that any start reached. Other isomers weren't searched for, and may lie lower. Thresholds of attachment aren't checked against measurements."], "members": [{"member": "e⁻ + SnCpMe3 → SnCpMe2⁻ + CH3 (X = Cp)", "ωB97M-V": 0.82, "PBE0-D3(BJ)": 0.81, "r²SCAN-D4": 0.57, "B2GP-PLYP-D3(BJ)": 0.73}, {"member": "e⁻ + Sn(allyl)Me3 → Sn(allyl)Me2⁻ + CH3 (X = allyl, allyl)", "ωB97M-V": 1.19, "PBE0-D3(BJ)": 1.14, "r²SCAN-D4": 0.88, "B2GP-PLYP-D3(BJ)": 1.1, "CCSD(T)": 1.14}, {"member": "e⁻ + SnHMe3 → SnHMe2⁻ + CH3 (X = H)", "ωB97M-V": 1.36, "PBE0-D3(BJ)": 1.34, "r²SCAN-D4": 1.12, "B2GP-PLYP-D3(BJ)": 1.31, "CCSD(T)": 1.33}, {"member": "e⁻ + SnMe4 → SnMe3⁻ + CH3 (X = Me)", "ωB97M-V": 1.44, "PBE0-D3(BJ)": 1.42, "r²SCAN-D4": 1.19, "B2GP-PLYP-D3(BJ)": 1.37, "CCSD(T)": 1.39}, {"member": "e⁻ + SnMe3Et → SnMe2Et⁻ + CH3 (X = Et)", "ωB97M-V": 1.41, "PBE0-D3(BJ)": 1.39, "r²SCAN-D4": 1.15, "B2GP-PLYP-D3(BJ)": 1.34, "CCSD(T)": 1.35}, {"member": "e⁻ + SnMe3(iPr) → SnMe2(iPr)⁻ + CH3 (X = iPr, isopropyl)", "ωB97M-V": 1.34, "PBE0-D3(BJ)": 1.33, "r²SCAN-D4": 1.08, "B2GP-PLYP-D3(BJ)": 1.27, "CCSD(T)": 1.29}, {"member": "e⁻ + SnMe3(tBu) → SnMe2(tBu)⁻ + CH3 (X = tBu, tert-butyl)", "ωB97M-V": 1.31, "PBE0-D3(BJ)": 1.3, "r²SCAN-D4": 1.05, "B2GP-PLYP-D3(BJ)": 1.24}, {"member": "e⁻ + SnMe3(CH2tBu) → SnMe2(CH2tBu)⁻ + CH3 (X = CH2tBu, neopentyl)", "ωB97M-V": 1.32, "PBE0-D3(BJ)": 1.3, "r²SCAN-D4": 1.05, "B2GP-PLYP-D3(BJ)": 1.25}, {"member": "e⁻ + SnMe3(CH2SiMe3) → SnMe2(CH2SiMe3)⁻ + CH3 (X = CH2SiMe3, trimethylsilylmethyl)", "ωB97M-V": 1.23, "PBE0-D3(BJ)": 1.22, "r²SCAN-D4": 0.97, "B2GP-PLYP-D3(BJ)": 1.16}, {"member": "e⁻ + SnMe3(CH2Ph) → SnMe2(CH2Ph)⁻ + CH3 (X = CH2Ph, benzyl)", "ωB97M-V": 1.12, "PBE0-D3(BJ)": 1.07, "r²SCAN-D4": 0.79, "B2GP-PLYP-D3(BJ)": 1.02}, {"member": "e⁻ + SnMe3(CF3) → SnMe2(CF3)⁻ + CH3 (X = CF3, trifluoromethyl)", "ωB97M-V": 0.66, "PBE0-D3(BJ)": 0.69, "r²SCAN-D4": 0.44, "B2GP-PLYP-D3(BJ)": 0.6}, {"member": "e⁻ + SnMe3(vinyl) → SnMe2(vinyl)⁻ + CH3 (X = vinyl, vinyl)", "ωB97M-V": 1.27, "PBE0-D3(BJ)": 1.26, "r²SCAN-D4": 1.02, "B2GP-PLYP-D3(BJ)": 1.2, "CCSD(T)": 1.23}, {"member": "e⁻ + SnMe3Ph → SnMe2Ph⁻ + CH3 (X = Ph)", "ωB97M-V": 1.15, "PBE0-D3(BJ)": 1.13, "r²SCAN-D4": 0.88, "B2GP-PLYP-D3(BJ)": 1.07}, {"member": "e⁻ + SnMe3(SiH3) → SnMe2(SiH3)⁻ + CH3 (X = SiH3, silyl)", "ωB97M-V": 1.0, "PBE0-D3(BJ)": 0.98, "r²SCAN-D4": 0.76, "B2GP-PLYP-D3(BJ)": 0.96, "CCSD(T)": 0.97}, {"member": "e⁻ + SnMe3(SiMe3) → SnMe2(SiMe3)⁻ + CH3 (X = SiMe3, trimethylsilyl)", "ωB97M-V": 1.26, "PBE0-D3(BJ)": 1.25, "r²SCAN-D4": 1.03, "B2GP-PLYP-D3(BJ)": 1.19}, {"member": "e⁻ + SnMe3(SiCl3) → SnMe2(SiCl3)⁻ + CH3 (X = SiCl3, trichlorosilyl)", "ωB97M-V": 0.3, "PBE0-D3(BJ)": 0.3, "r²SCAN-D4": 0.08, "B2GP-PLYP-D3(BJ)": 0.25}, {"member": "e⁻ + SnMe3(GeH3) → SnMe2(GeH3)⁻ + CH3 (X = GeH3, germyl)", "ωB97M-V": 0.9, "PBE0-D3(BJ)": 0.88, "r²SCAN-D4": 0.65, "B2GP-PLYP-D3(BJ)": 0.85, "CCSD(T)": 0.87}, {"member": "e⁻ + SnMe3F → SnMe2F⁻ + CH3 (X = F)", "ωB97M-V": 0.86, "PBE0-D3(BJ)": 0.86, "r²SCAN-D4": 0.65, "B2GP-PLYP-D3(BJ)": 0.79, "CCSD(T)": 0.84}, {"member": "e⁻ + SnMe3Br → SnMe2Br⁻ + CH3 (X = Br)", "ωB97M-V": 0.56, "PBE0-D3(BJ)": 0.56, "r²SCAN-D4": 0.35, "B2GP-PLYP-D3(BJ)": 0.48, "CCSD(T)": 0.52}, {"member": "e⁻ + SnMe3I → SnMe2I⁻ + CH3 (X = I)", "ωB97M-V": 0.45, "PBE0-D3(BJ)": 0.45, "r²SCAN-D4": 0.24, "B2GP-PLYP-D3(BJ)": 0.38, "CCSD(T)": 0.42}, {"member": "e⁻ + SnMe3(NCO) → SnMe2(NCO)⁻ + CH3 (X = NCO, isocyanato)", "ωB97M-V": 0.53, "PBE0-D3(BJ)": 0.53, "r²SCAN-D4": 0.32, "B2GP-PLYP-D3(BJ)": 0.44, "CCSD(T)": 0.48}, {"member": "e⁻ + SnMe3(NH2) → SnMe2(NH2)⁻ + CH3 (X = NH2, amido)", "ωB97M-V": 1.24, "PBE0-D3(BJ)": 1.24, "r²SCAN-D4": 1.0, "B2GP-PLYP-D3(BJ)": 1.17, "CCSD(T)": 1.2}, {"member": "e⁻ + SnMe3(NHMe) → SnMe2(NHMe)⁻ + CH3 (X = NHMe, methylamido)", "ωB97M-V": 1.21, "PBE0-D3(BJ)": 1.2, "r²SCAN-D4": 0.96, "B2GP-PLYP-D3(BJ)": 1.15, "CCSD(T)": 1.16}, {"member": "e⁻ + SnMe3(NHtBu) → SnMe2(NHtBu)⁻ + CH3 (X = NHtBu, tert-butylamido)", "ωB97M-V": 1.17, "PBE0-D3(BJ)": 1.16, "r²SCAN-D4": 0.91, "B2GP-PLYP-D3(BJ)": 1.1}, {"member": "e⁻ + SnMe3(NMe2) → SnMe2(NMe2)⁻ + CH3 (X = NMe2, dimethylamido)", "ωB97M-V": 1.12, "PBE0-D3(BJ)": 1.11, "r²SCAN-D4": 0.87, "B2GP-PLYP-D3(BJ)": 1.06, "CCSD(T)": 1.08}, {"member": "e⁻ + SnMe3(NEt2) → SnMe2(NEt2)⁻ + CH3 (X = NEt2, diethylamido)", "ωB97M-V": 1.16, "PBE0-D3(BJ)": 1.14, "r²SCAN-D4": 0.87, "B2GP-PLYP-D3(BJ)": 1.08}, {"member": "e⁻ + SnMe3(NiPr2) → SnMe2(NiPr2)⁻ + CH3 (X = NiPr2, diisopropylamido)", "ωB97M-V": 1.09, "PBE0-D3(BJ)": 1.07, "r²SCAN-D4": 0.82, "B2GP-PLYP-D3(BJ)": 1.02}, {"member": "e⁻ + SnMe3(NC4H8) → SnMe2(NC4H8)⁻ + CH3 (X = NC4H8, pyrrolidino)", "ωB97M-V": 1.11, "PBE0-D3(BJ)": 1.11, "r²SCAN-D4": 0.85, "B2GP-PLYP-D3(BJ)": 1.05}, {"member": "e⁻ + SnMe3(OH) → SnMe2(OH)⁻ + CH3 (X = OH, hydroxo)", "ωB97M-V": 1.06, "PBE0-D3(BJ)": 1.07, "r²SCAN-D4": 0.84, "B2GP-PLYP-D3(BJ)": 1.0, "CCSD(T)": 1.04}, {"member": "e⁻ + SnMe3(OMe) → SnMe2(OMe)⁻ + CH3 (X = OMe, methoxo)", "ωB97M-V": 1.0, "PBE0-D3(BJ)": 0.99, "r²SCAN-D4": 0.77, "B2GP-PLYP-D3(BJ)": 0.94, "CCSD(T)": 0.97}, {"member": "e⁻ + SnMe3(OiPr) → SnMe2(OiPr)⁻ + CH3 (X = OiPr, isopropoxo)", "ωB97M-V": 0.96, "PBE0-D3(BJ)": 0.94, "r²SCAN-D4": 0.71, "B2GP-PLYP-D3(BJ)": 0.89}, {"member": "e⁻ + SnMe3(OCH2CF3) → SnMe2(OCH2CF3)⁻ + CH3 (X = OCH2CF3, 2,2,2-trifluoroethoxo)", "ωB97M-V": 0.67, "PBE0-D3(BJ)": 0.66, "r²SCAN-D4": 0.45, "B2GP-PLYP-D3(BJ)": 0.6}, {"member": "e⁻ + SnMe3(OPh) → SnMe2(OPh)⁻ + CH3 (X = OPh, phenoxo)", "ωB97M-V": 0.58, "PBE0-D3(BJ)": 0.55, "r²SCAN-D4": 0.32, "B2GP-PLYP-D3(BJ)": 0.5}, {"member": "e⁻ + SnMe3(OSiH3) → SnMe2(OSiH3)⁻ + CH3 (X = OSiH3, siloxo)", "ωB97M-V": 0.75, "PBE0-D3(BJ)": 0.76, "r²SCAN-D4": 0.53, "B2GP-PLYP-D3(BJ)": 0.71, "CCSD(T)": 0.73}, {"member": "e⁻ + SnMe3(SMe) → SnMe2(SMe)⁻ + CH3 (X = SMe, methanethiolato)", "ωB97M-V": 0.86, "PBE0-D3(BJ)": 0.86, "r²SCAN-D4": 0.63, "B2GP-PLYP-D3(BJ)": 0.79, "CCSD(T)": 0.81}, {"member": "e⁻ + SnMe3(O2CH) → SnMe2(O2CH)⁻ + CH3 (X = O2CH, formato)", "ωB97M-V": 0.69, "PBE0-D3(BJ)": 0.67, "r²SCAN-D4": 0.46, "B2GP-PLYP-D3(BJ)": 0.61, "CCSD(T)": 0.66}, {"member": "e⁻ + SnMe3(OAc) → SnMe2(OAc)⁻ (rearranged) + CH3 (X = OAc, acetato)", "note": "SnMe2(OAc)⁻ has 1 stretched or broken Sn–O bond (3.19 Å). So this value isn't comparable with an intact ion's.", "ωB97M-V": 0.79, "PBE0-D3(BJ)": 0.77, "r²SCAN-D4": 0.56, "B2GP-PLYP-D3(BJ)": 0.71}, {"member": "e⁻ + SnMe3(acac) → SnMe2(acac)⁻ (rearranged) + CH3 (X = acac, acetylacetonato)", "note": "SnMe2(acac)⁻ has 1 stretched or broken Sn–O bond (6.38 Å). So this value isn't comparable with an intact ion's.", "ωB97M-V": 0.63, "PBE0-D3(BJ)": 0.57, "r²SCAN-D4": 0.41, "B2GP-PLYP-D3(BJ)": 0.54}, {"member": "e⁻ + SnMe3(Me-amd) → SnMe2(Me-amd)⁻ (rearranged) + CH3 (X = Me-amd, N,N'-dimethylacetamidinato)", "note": "SnMe2(Me-amd)⁻ has 1 stretched or broken Sn–N bond (4.41 Å). So this value isn't comparable with an intact ion's.", "ωB97M-V": 1.04, "PBE0-D3(BJ)": 1.02, "r²SCAN-D4": 0.78, "B2GP-PLYP-D3(BJ)": 0.96}, {"member": "e⁻ + SnMe3(dmae) → SnMe2(dmae)⁻ (rearranged) + CH3 (X = dmae, 2-dimethylaminoethoxo)", "note": "SnMe2(dmae)⁻ has 1 stretched or broken Sn–N bond (4.99 Å). So this value isn't comparable with an intact ion's.", "ωB97M-V": 1.06, "PBE0-D3(BJ)": 1.02, "r²SCAN-D4": 0.78, "B2GP-PLYP-D3(BJ)": 0.99}, {"member": "e⁻ + SnMe3(dmp) → SnMe2(dmp)⁻ (rearranged) + CH3 (X = dmp, 3-dimethylaminopropyl)", "note": "SnMe2(dmp)⁻ has 1 stretched or broken Sn–N bond (5.68 Å). So this value isn't comparable with an intact ion's.", "ωB97M-V": 1.42, "PBE0-D3(BJ)": 1.37, "r²SCAN-D4": 1.12, "B2GP-PLYP-D3(BJ)": 1.34}], "agreement": {"margin": 0.05, "all methods": {"on_each_member's_sign": {"agree": 41, "disagree": 0}, "on_each_pair's_order": {"agree": 714, "disagree": 0, "too_close_to_tell": 106}}, "PBE0-D3(BJ) against ωB97M-V": {"on_each_member's_sign": {"agree": 41, "disagree": 0}, "on_each_pair's_order": {"agree": 729, "disagree": 0, "too_close_to_tell": 91}, "mean_difference": -0.0146, "mean_absolute_difference_as_percent_of_the_mean_size": 1.7, "mean_absolute_difference_in_changes_between_members_as_percent_of_their_mean_size": 5.5}, "r²SCAN-D4 against ωB97M-V": {"on_each_member's_sign": {"agree": 41, "disagree": 0}, "on_each_pair's_order": {"agree": 721, "disagree": 0, "too_close_to_tell": 99}, "mean_difference": -0.248, "mean_absolute_difference_as_percent_of_the_mean_size": 24.8, "mean_absolute_difference_in_changes_between_members_as_percent_of_their_mean_size": 9.1}, "B2GP-PLYP-D3(BJ) against ωB97M-V": {"on_each_member's_sign": {"agree": 41, "disagree": 0}, "on_each_pair's_order": {"agree": 731, "disagree": 0, "too_close_to_tell": 89}, "mean_difference": -0.0702, "mean_absolute_difference_as_percent_of_the_mean_size": 7.0, "mean_absolute_difference_in_changes_between_members_as_percent_of_their_mean_size": 4.2}, "CCSD(T) against ωB97M-V": {"on_each_member's_sign": {"agree": 20, "disagree": 0}, "on_each_pair's_order": {"agree": 177, "disagree": 0, "too_close_to_tell": 13}, "mean_difference": -0.038, "mean_absolute_difference_as_percent_of_the_mean_size": 3.8, "mean_absolute_difference_in_changes_between_members_as_percent_of_their_mean_size": 3.8}}}]}